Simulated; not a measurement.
{"material": "amorphous Mg₆₀Ni₂₁Al₁₉", "nominal_atomic_percent": {"Al": 19.0, "Mg": 60.0, "Ni": 21.0}, "how_its_cells_were_made": "The learned potential PET-MAD-S 1.6 cooled 6 melts of about 100 atoms (starting temperature 1400 to 1700 K) at 15 to 18 K/ps, with its pressure corrected to DFT's, to 45% of their starting temperature, and then to 300 K in a few ps. VASP, in r²SCAN at one k-point, without spin, then relaxed each glass's atoms and volume at 0 K. So fast a quench leaves more disorder than a real glass has, and the composition may really crystallise or unmix.", "cell": "Number 6 of 6. One cell's values scatter about the glass's.", "atoms_in_the_cell": {"Al": 20, "Mg": 61, "Ni": 21}, "structure": {"method": "A learned potential's quench, relaxed in r²SCAN by VASP.", "cubic_cell_side_angstrom": 12.256, "positions_angstrom": {"Al": [[2.88, 3.26, 9.52], [8.19, 8.02, 7.09], [11.61, 9.63, 11.2], [3.43, 7.32, 9.32], [10.34, 9.71, 6.9], [5.46, 3.41, 8.95], [7.46, 3.07, 0.96], [10.62, 9.37, 3.14], [8.22, 0.4, 0.65], [1.35, 8.28, 0.12], [2.34, 0.86, 8.3], [9.68, 7.32, 11.2], [2.38, 5.78, 11.64], [12.19, 4.52, 0.25], [3.43, 3.32, 4.99], [0.95, 8.24, 2.94], [11.72, 0.19, 10.76], [3.72, 11.34, 9.8], [3.5, 7.06, 1.61], [1.14, 10.75, 9.34]], "Mg": [[11.1, 7.84, 8.93], [8.03, 1.47, 3.44], [5.81, 0.0, 1.92], [4.08, 11.16, 6.95], [0.51, 11.27, 3.61], [5.41, 1.01, 5.09], [2.12, 2.6, 0.06], [0.45, 11.04, 6.69], [6.89, 7.75, 11.25], [11.86, 5.61, 6.65], [0.24, 2.78, 10.08], [2.05, 6.41, 4.74], [9.6, 2.35, 11.19], [4.88, 10.5, 4.13], [8.44, 7.58, 2.4], [10.28, 3.72, 4.99], [6.17, 5.8, 1.41], [11.91, 5.24, 3.12], [10.37, 5.05, 9.83], [1.13, 12.23, 0.81], [10.7, 12.1, 1.57], [1.2, 3.13, 7.11], [7.36, 4.81, 10.6], [4.01, 9.04, 11.38], [1.21, 8.17, 7.33], [2.92, 10.11, 1.84], [4.29, 8.03, 6.44], [0.49, 2.16, 2.96], [8.84, 0.31, 9.12], [8.67, 5.07, 7.31], [10.17, 2.81, 1.98], [11.17, 7.44, 1.22], [7.85, 10.55, 3.13], [4.89, 5.79, 4.28], [5.72, 8.87, 1.64], [7.57, 10.88, 6.42], [6.65, 1.67, 10.87], [8.45, 1.6, 6.38], [1.1, 5.64, 9.19], [10.06, 6.94, 4.85], [11.68, 1.33, 5.68], [3.9, 0.23, 12.15], [5.8, 9.42, 8.71], [6.18, 3.64, 6.2], [3.23, 1.11, 2.7], [6.65, 8.1, 4.64], [2.28, 9.55, 5.02], [9.17, 9.66, 0.55], [10.0, 11.56, 4.75], [6.59, 10.93, 11.32], [9.3, 5.25, 0.76], [2.69, 4.39, 2.32], [5.41, 3.14, 2.84], [3.54, 5.06, 7.28], [10.5, 2.64, 8.01], [6.03, 0.84, 8.08], [4.77, 3.73, 11.95], [7.9, 4.77, 3.65], [6.06, 6.3, 8.4], [8.8, 9.59, 9.59], [2.35, 0.75, 5.43]], "Ni": [[11.9, 2.01, 0.24], [1.22, 6.28, 1.42], [9.61, 11.55, 11.28], [1.91, 10.43, 11.56], [9.0, 9.15, 5.02], [11.01, 10.76, 9.07], [12.24, 0.65, 8.43], [3.94, 8.18, 3.65], [4.69, 6.58, 11.74], [7.85, 2.9, 8.73], [12.11, 6.64, 11.25], [3.1, 9.47, 8.55], [11.95, 8.97, 5.12], [3.88, 2.32, 7.2], [0.0, 9.91, 1.35], [4.26, 1.41, 9.84], [4.11, 5.21, 9.91], [1.82, 0.67, 10.59], [10.29, 12.12, 7.18], [8.45, 6.98, 9.2], [1.29, 8.34, 9.97]]}}, "density": {"method": "The volume that VASP's r²SCAN gave after the learned potential's quench.", "known_error": "Against 31 measured amorphous metals it was 3% high on average, and its root-mean-square error in a change was 9%.", "g_per_cm3": 2.94}, "resistivity": {"method": "Calculated by the Kubo–Greenwood formula, in r²SCAN without spin, by our plane-wave PAW DFT code, at 500 eV on a shifted 3×3×3 mesh. The formula's delta function is broadened to a half-width of 0.1 eV at 1/e of its height. The conductivity is averaged over the axes. The structure is VASP's relaxed one, with no thermal motion, so the temperature enters only by the Fermi function. Spin–orbit coupling, localisation beyond the cell, and a real sample's impurities, voids and surfaces are left out.", "known_error": "It narrowly missed our bar on 93 measured amorphous metals with under 40% of Mn, Fe and Co. It was about 10% low on average, and the root-mean-square error of the logarithm was 26% (32% among films), against 53% for one constant. By a split made afterwards, the 71 that are based on transition metals give 21% against 28%, with 83% of clearly different pairs in the right order, where our bar is 85%. All ten that measure over 300 µΩ cm came out at 0.4 to 0.7 of that. Only one of the 93 held nitrogen, and none was a boride or phosphide of an early transition metal.", "cautions": ["Some of these results are doubtful; see the notes after them."], "at_300_k_microohm_cm": 89.4, "at_other_broadenings_microohm_cm": {"0.05 eV": 87.7, "0.2 eV": 95.2, "0.4 eV": 92.8}, "notes_on_the_results": {"cautions": ["In this cell, the program found no broadening at which the conductivity is level at 300 K.", "Among the 16 checked alloys that were calculated at under 100 µΩ cm, one constant did nearly as well as this method (27% against 24%), and so good a conductor can need a larger cell."]}}, "density_of_states": {"method": "Our sums over the same levels, in r²SCAN without spin, by our plane-wave PAW DFT code, each broadened by exp(−x²/s²) with s = 0.15 eV, and counting both spins.", "known_error": "It wasn't checked against measurements. A measured Sommerfeld coefficient is larger than the bare one, by the electrons' coupling to vibrations and spins.", "at_the_fermi_level_per_ev_and_atom": 0.35}, "run_times": ["r²SCAN ground state and Kubo–Greenwood sums in our DFT code (102 atoms): 188 s on 16 vCPUs (AMD EPYC)."]}